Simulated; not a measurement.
{"formula": "Mn3PSe8", "space_group": "R-3m", "property": "refractive index and optical absorption", "method": {"name": "r²SCAN+rVV10 by independent particles, moved to HSE06's gap, without excitons, local fields, phonons or spin–orbit coupling", "program": "dft"}, "notes": ["HSE06 can hold up moments and open a false gap in a compound that is really a metal, as many with one d electron or a mixed valence are.", "The remaining notes are on the crystal's structure and ground state.", "r²SCAN+rVV10 can choose the wrong magnetic order, or give one to a crystal that really has none."], "caution": "Some of these results are doubtful; see the notes after them.", "values": {"refractive_index_at_589_nm": null, "onset_of_direct_absorption_at_1_per_μm_eV": null}, "structure": {"cell": {"a": 7.059, "c": 17.889}, "sites": [["Mn", "9d", 0.5, 0, 0.5], ["P", "3b", 0, 0, 0.5], ["Se", "6c", 0, 0, 0.2451], ["Se", "18h", 0.1665, 0.8335, 0.0894]], "relaxed_in": "r²SCAN+rVV10", "starting_structure": "a guess, made by putting other elements into another crystal's structure, and relaxing or resizing it with learned potentials"}, "ground_state": {"method": "r²SCAN+rVV10", "program": "dft", "energy_above_hull_meV_per_atom": 34, "magnetic_order": "antiferromagnetic"}, "notes_on_the_results": {"notes": ["The unshifted direct gap is under 0.15 eV. The dipoles grow as one over that gap, and a shift doesn't shrink them, so the absorption near the edge can be far too high. So none of the figures in these notes is given as a value.", "Optical spectrum by independent particles, in the DFT code with r²SCAN+rVV10, without excitons, local fields, phonons or spin–orbit coupling. Every transition is moved up by 0.12 eV, which makes the least direct gap 0.23 eV, as in HSE06. The band gap in HSE06 is 0.12 eV, and without phonons nothing is absorbed between the two.", "The transition across r²SCAN+rVV10's least direct gap is weak: its Kane energy 2|p|²/m is 0.19 eV, as a mean over polarisations (0.14 across c and 0.29 along c). That is summed over the 3 transitions within about 0.03 eV of the lowest. The first one at that point whose mean Kane energy is 1 eV or more lies 0.81 eV higher.", "Averaged over polarisations, absorption reaches 1 per μm (10⁴ cm⁻¹) at 0.44 eV, which is 0.32 eV above the band gap of 0.12 eV, and 10 per μm at 1.09 eV. At 589 nm (2.10 eV) it is 45 per μm.", "Some polarisation reaches 1 per μm at 0.25 eV, and at 0.45 eV all of them do, a spread of 0.20 eV. By axis, it is first reached at 0.45 eV across c and 0.25 eV along c. In between, the strongest absorption falls back to 1.2 per μm, at 0.41 eV.", "Up to 7 eV, the mean ε₂ has peaks of 27 at 1.3 eV and 11 at 4.4 eV.", "With the ions held, the mean permittivity is 21.32 in the static limit, for a long-wave index of 4.62 and a birefringence of 1.027. At 589 nm the mean refractive index is 3.01 (2.95 across c and 3.26 along c), with a birefringence of 0.310. That photon's energy lies above the direct gap, so the index there is the real part of a complex one, and can change fast with the wavelength. The mean index doesn't rise from 656 nm to 486, where it is 3.56 and 3.07, so it has no Abbe number.", "Sunlight (AM1.5G) offers 69.0 mA/cm² above the band gap of 0.12 eV, of which a film 500 nm thick on a mirror, with no reflection at its front, absorbs 66.1 by direct transitions. With only the radiative loss of a perfect absorber with that gap, the film's efficiency would be 0.3%.", "The shift exceeds the gap that it corrects, so the strength of the absorption near the edge is uncertain. In a magnet one shift for all transitions is crude, and those within an ion's own shell, which colour many such crystals, are missing. Local fields would lower the index and the absorption most for light polarised perpendicular to its layers.", "The remaining notes are on the crystal's structure and ground state.", "Calculated moments can open a gap as narrow as this crystal's in one that is really a metal, as r²SCAN's do in TaSe₂, though a real gap may also be wider."], "on_the_method": {"known_error": "Our tests don't cover a spectrum that fails its checks."}}, "run_times": {"this_property": ["HSE06 single point with band energies, 2 runs (24 atoms, 16 k-points, spin-polarised): 53 s (bands at 3 k-points) and 55 s (bands at 5 k-points) on 32 vCPUs (AMD EPYC).", "PBEsol+U single point, 6 runs (24 atoms, 4 k-points, spin-polarised): 9 to 16 s each on 4 vCPUs (AMD EPYC), summing to 74 s.", "PBEsol+U search for the lowest filling of the orbitals (24 atoms, 4 k-points, spin-polarised, light settings): 25 s on 4 vCPUs (AMD EPYC).", "HSE06 single point with band energies (24 atoms, 16 k-points, bands at 5 k-points, spin-polarised): 4.8 min on 32 vCPUs (AMD EPYC).", "r²SCAN+rVV10 single point with independent-particle optics, 2 runs (24 atoms, 196 k-points, spin-polarised): 73 s (1 k-point for the optics, 60 empty bands) and 1.7 h (127 empty bands) on 16 vCPUs (AMD EPYC).", "Together these used 31 vCPU-hours."]}}